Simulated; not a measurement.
{"material": "Ta(110) on Al-ended Ti₃AlC₂(0001) (312 MAX structure)", "family": "metal films on conducting carbides and nitrides", "design": {"metal": "Ta(110)", "substrate": "Ti3AlC2(0001):Al"}, "interface": "Ta(110) on Al-ended Ti₃AlC₂(0001) (312 MAX structure)", "metal_structure": "bcc", "model": "A clean film on a clean face, at 0 K. It is strained to a common cell with at least six of its atoms to a layer, and never to a smaller one or a multiple of that, even where the two lattices match, so it usually meets the face at many different sites. The work of adhesion is the work to part them, or twice the metal's surface energy if that is less. The contact angle follows from it by the Young–Dupré equation.", "method": "r²SCAN+rVV10 with PAW at 450 eV, in the DFT code. The learned potential PET-MAD searched for the face's reconstruction and the film's placing, and DFT relaxed the lowest that it found, with the ceramic's lower half held and the film's outer layers rigid. There is no dipole correction. Each material's crystal and surface energy, and an insulator's band edges, were calculated once beforehand, and aren't among this design's timed runs.", "check_against_measurements": {"summary": "The work of adhesion was compared with published wetting, mostly read at second hand (Samsonov 1980, Xiao 1996, Nicholas 1998, Frage 2002, and others). Nearly all is of liquid drops, whose works were divided by 0.78, the median ratio of the liquids' measured tensions to the calculated surface energies. Only six pairs on these crystals were scored, too few for a verdict. Changes between Ag, Cu, Co and Ni on TiN were 0.89 J/m² off, against 1.68 for predicting none. The one change of substrate was 2.7 J/m² off, against a single doubtful angle for Co on ZrN, so the least change is supported only for a change of metal. On TiN and TiC, Ag, Cu, Co and Sn came out 0.5 to 1.2 J/m² too high. Pairs that reacted in the laboratory or were disputed were left out, though some are allowed here, such as Co on TiC. The angle was not scored, and the height is unchecked. Those six are all on the rock salt structure. Two that were found later, Cu on Mo₂C and Ag on Ti₂SnC, were missed by 0.1 and 0.2 J/m². The second was calculated to wet fully, so its value is just twice silver's surface energy. The other structures are unchecked, as are films of Sb, Bi and compounds.", "properties": {"work of adhesion": {"bar": "missed, with an error in a change of 1.30 J/m² where at most 0.45 was allowed, on 4 independent changes where 8 were needed", "least_change_taken_as_resolved": "1.5 J/m²"}}}, "known_limit": "The work to part is the strained film's, while the metal's surface energy is the unstrained one. The contact angle, the cap on the work of adhesion and any interface energy therefore mix the two, and may be biased where the strain changes the film's area by over 5%, as it does in this cell. The size of that bias wasn't calculated.", "warnings": ["This face's ending names its highest atoms, or an ionic crystal's highest cation, which needn't make up its whole outer plane."], "work_of_adhesion_J_per_m2": 4.11, "work_to_part_J_per_m2": 4.11, "work_to_part_before_sides_relax_J_per_m2": 4.28, "work_to_part_by_PET_MAD_J_per_m2": 3.85, "given_back_as_sides_relax_J_per_m2": {"film": 0.07, "ceramic": 0.1}, "contact_angle_degrees": 64, "metal_surface_energy_J_per_m2": 2.86, "ceramic_surface_energy_mean_of_both_faces_J_per_m2": 2.29, "first_layer_above_highest_ceramic_atom_angstrom": 2.28, "first_layer_to_nearest_ceramic_atom": {"Ta–Ti": {"least_angstrom": 4.58, "mean_angstrom": 4.68, "film_atoms": 9, "film_atoms_near_the_least": 9, "near_means_within_angstrom": 0.35}, "Ta–C": {"least_angstrom": 5.69, "mean_angstrom": 5.81, "film_atoms": 9, "film_atoms_near_the_least": 9, "near_means_within_angstrom": 0.35}, "Ta–Al": {"least_angstrom": 2.76, "mean_angstrom": 2.79, "film_atoms": 9, "film_atoms_near_the_least": 9, "near_means_within_angstrom": 0.35}}, "in_the_top_angstrom_of_a_cell_of_the_bare_face": "1 Al", "area_angstrom2": 65.0, "film_principal_strains": [-0.0106, -0.0488], "angle_as_laid_between_film_shortest_in_plane_bond_and_face_shortest_repeat_degrees": 0.0, "k_mesh": [5, 2, 1], "crystals": ["Ti₃AlC₂ is indexed in P63/mmc, with a = 3.064 Å, c = 18.600 Å, as DFT relaxed it. It started from the Materials Project's entry mp-3747, which PET-MAD relaxed first."], "structure_relaxed_by_PET_MAD": {"cell_angstrom": [[-4.596, 2.653, 0.0], [-6.128, -10.614, 0.0], [0.0, 0.0, 36.82]], "elements": ["Ti", "Ti", "Ti", "Ti", "Ti", "Ti", "Ti", "Ti", "C", "C", "C", "C", "C", "C", "C", "C", "Ti", "Ti", "Ti", "Ti", "Ti", "Ti", "Ti", "Ti", "C", "C", "C", "C", "C", "C", "C", "C", "Ti", "Ti", "Ti", "Ti", "Ti", "Ti", "Ti", "Ti", "Al", "Al", "Al", "Al", "Al", "Al", "Al", "Al", "Ti", "Ti", "Ti", "Ti", "Ti", "Ti", "Ti", "Ti", "C", "C", "C", "C", "C", "C", "C", "C", "Ti", "Ti", "Ti", "Ti", "Ti", "Ti", "Ti", "Ti", "C", "C", "C", "C", "C", "C", "C", "C", "Ti", "Ti", "Ti", "Ti", "Ti", "Ti", "Ti", "Ti", "Al", "Al", "Al", "Al", "Al", "Al", "Al", "Al", "Ta", "Ta", "Ta", "Ta", "Ta", "Ta", "Ta", "Ta", "Ta", "Ta", "Ta", "Ta", "Ta", "Ta", "Ta", "Ta", "Ta", "Ta", "Ta", "Ta", "Ta", "Ta", "Ta", "Ta", "Ta", "Ta", "Ta", "Ta", "Ta", "Ta", "Ta", "Ta", "Ta", "Ta", "Ta", "Ta"], "positions_angstrom": [[-7.66, -6.191, 5.5], [-6.128, -8.845, 5.5], [-6.128, -3.538, 5.5], [-4.596, -6.191, 5.5], [-4.596, -0.884, 5.5], [-3.064, -3.538, 5.5], [-3.064, 1.769, 5.5], [-1.532, -0.884, 5.5], [-6.128, -7.076, 6.523], [-9.192, -7.076, 6.523], [-4.596, -4.422, 6.523], [-7.66, -4.422, 6.523], [-3.064, -1.769, 6.523], [-6.128, -1.769, 6.523], [-1.532, 0.884, 6.523], [-4.596, 0.884, 6.523], [-9.192, -5.307, 7.852], [-7.66, -7.961, 7.852], [-7.66, -2.654, 7.852], [-6.128, -5.307, 7.852], [-6.128, -0.0, 7.852], [-4.596, -2.654, 7.852], [-4.596, 2.653, 7.852], [-3.064, -0.0, 7.852], [-7.66, -6.192, 9.13], [-6.128, -8.845, 9.13], [-6.128, -3.538, 9.13], [-4.596, -6.192, 9.13], [-4.596, -0.885, 9.13], [-3.064, -3.538, 9.13], [-3.064, 1.769, 9.13], [-1.532, -0.885, 9.13], [-6.128, -7.076, 10.205], [-9.192, -7.076, 10.205], [-4.596, -4.423, 10.205], [-7.66, -4.423, 10.205], [-3.064, -1.769, 10.205], [-6.128, -1.769, 10.205], [-1.532, 0.884, 10.205], [-4.596, 0.884, 10.205], [-4.596, -7.96, 12.492], [-7.66, -7.96, 12.492], [-3.064, -5.307, 12.492], [-6.128, -5.307, 12.492], [-1.532, -2.653, 12.492], [-4.596, -2.653, 12.492], [0.0, 0.0, 12.492], [-3.064, -0.0, 12.492], [-6.124, -7.084, 14.781], [-9.19, -7.082, 14.786], [-4.589, -4.426, 14.778], [-7.653, -4.429, 14.778], [-3.064, -1.766, 14.786], [-6.124, -1.769, 14.781], [-1.533, 0.882, 14.788], [-4.598, 0.886, 14.789], [-7.653, -6.202, 15.853], [-6.127, -8.852, 15.86], [-6.12, -3.543, 15.85], [-4.586, -6.2, 15.849], [-4.597, -0.882, 15.862], [-3.06, -3.538, 15.855], [-3.067, 1.766, 15.866], [-1.536, -0.883, 15.866], [-4.586, -7.974, 17.154], [-7.66, -7.97, 17.166], [-3.051, -5.311, 17.147], [-6.11, -5.317, 17.146], [-1.538, -2.647, 17.161], [-4.594, -2.652, 17.155], [-0.008, 0.002, 17.174], [-3.075, 0.009, 17.169], [-6.101, -7.095, 18.439], [-9.19, -7.081, 18.46], [-4.579, -4.433, 18.434], [-7.63, -4.435, 18.423], [-3.083, -1.765, 18.456], [-6.128, -1.775, 18.447], [-1.544, 0.894, 18.476], [-4.616, 0.896, 18.472], [-7.617, -6.202, 19.509], [-6.114, -8.838, 19.557], [-6.105, -3.559, 19.524], [-4.548, -6.212, 19.512], [-4.627, -0.882, 19.538], [-3.068, -3.547, 19.527], [-3.081, 1.784, 19.558], [-1.576, -0.878, 19.541], [-4.28, -7.884, 21.797], [-7.667, -7.778, 21.82], [-2.954, -5.335, 21.826], [-5.913, -5.364, 21.808], [-1.645, -2.625, 21.869], [-4.587, -2.688, 21.845], [-0.392, 0.158, 21.892], [-3.316, 0.117, 21.898], [-11.745, -3.761, 24.134], [-8.999, -3.764, 24.114], [-10.802, -1.131, 24.107], [-12.486, -6.501, 24.169], [-9.82, -6.482, 24.104], [-13.253, -9.176, 24.18], [-15.163, -6.534, 24.206], [-14.139, -11.779, 24.143], [-15.974, -9.166, 24.16], [-12.597, -2.476, 26.535], [-9.866, -2.486, 26.536], [-7.124, -2.5, 26.542], [-13.425, -5.135, 26.545], [-10.715, -5.137, 26.534], [-14.247, -7.817, 26.566], [-11.535, -7.802, 26.557], [-15.11, -10.47, 26.553], [-12.376, -10.472, 26.56], [-11.632, -3.821, 28.99], [-8.908, -3.821, 28.99], [-10.781, -1.167, 28.99], [-12.483, -6.474, 28.99], [-9.759, -6.474, 28.99], [-13.334, -9.127, 28.99], [-15.206, -6.474, 28.99], [-14.185, -11.781, 28.99], [-16.057, -9.127, 28.99], [-12.568, -2.494, 31.32], [-9.844, -2.494, 31.32], [-7.121, -2.494, 31.32], [-13.419, -5.147, 31.32], [-10.696, -5.147, 31.32], [-14.27, -7.801, 31.32], [-11.547, -7.801, 31.32], [-15.121, -10.454, 31.32], [-12.398, -10.454, 31.32]]}, "structure_relaxed_by_DFT": {"cell_angstrom": [[-4.596, 2.653, 0.0], [-6.128, -10.614, 0.0], [0.0, 0.0, 36.82]], "elements": ["Ti", "Ti", "Ti", "Ti", "Ti", "Ti", "Ti", "Ti", "C", "C", "C", "C", "C", "C", "C", "C", "Ti", "Ti", "Ti", "Ti", "Ti", "Ti", "Ti", "Ti", "C", "C", "C", "C", "C", "C", "C", "C", "Ti", "Ti", "Ti", "Ti", "Ti", "Ti", "Ti", "Ti", "Al", "Al", "Al", "Al", "Al", "Al", "Al", "Al", "Ti", "Ti", "Ti", "Ti", "Ti", "Ti", "Ti", "Ti", "C", "C", "C", "C", "C", "C", "C", "C", "Ti", "Ti", "Ti", "Ti", "Ti", "Ti", "Ti", "Ti", "C", "C", "C", "C", "C", "C", "C", "C", "Ti", "Ti", "Ti", "Ti", "Ti", "Ti", "Ti", "Ti", "Al", "Al", "Al", "Al", "Al", "Al", "Al", "Al", "Ta", "Ta", "Ta", "Ta", "Ta", "Ta", "Ta", "Ta", "Ta", "Ta", "Ta", "Ta", "Ta", "Ta", "Ta", "Ta", "Ta", "Ta", "Ta", "Ta", "Ta", "Ta", "Ta", "Ta", "Ta", "Ta", "Ta", "Ta", "Ta", "Ta", "Ta", "Ta", "Ta", "Ta", "Ta", "Ta"], "positions_angstrom": [[-7.66, -6.191, 5.5], [-6.128, -8.845, 5.5], [-6.128, -3.538, 5.5], [-4.596, -6.191, 5.5], [-4.596, -0.884, 5.5], [-3.064, -3.538, 5.5], [-3.064, 1.769, 5.5], [-1.532, -0.884, 5.5], [-6.128, -7.076, 6.523], [-9.192, -7.076, 6.523], [-4.596, -4.422, 6.523], [-7.66, -4.422, 6.523], [-3.064, -1.769, 6.523], [-6.128, -1.769, 6.523], [-1.532, 0.884, 6.523], [-4.596, 0.884, 6.523], [-9.192, -5.307, 7.852], [-7.66, -7.961, 7.852], [-7.66, -2.654, 7.852], [-6.128, -5.307, 7.852], [-6.128, -0.0, 7.852], [-4.596, -2.654, 7.852], [-4.596, 2.653, 7.852], [-3.064, -0.0, 7.852], [-7.66, -6.192, 9.13], [-6.128, -8.845, 9.13], [-6.128, -3.538, 9.13], [-4.596, -6.192, 9.13], [-4.596, -0.885, 9.13], [-3.064, -3.538, 9.13], [-3.064, 1.769, 9.13], [-1.532, -0.885, 9.13], [-6.128, -7.076, 10.205], [-9.192, -7.076, 10.205], [-4.596, -4.423, 10.205], [-7.66, -4.423, 10.205], [-3.064, -1.769, 10.205], [-6.128, -1.769, 10.205], [-1.532, 0.884, 10.205], [-4.596, 0.884, 10.205], [-4.596, -7.96, 12.492], [-7.66, -7.96, 12.492], [-3.064, -5.307, 12.492], [-6.128, -5.307, 12.492], [-1.532, -2.653, 12.492], [-4.596, -2.653, 12.492], [0.0, 0.0, 12.492], [-3.064, 0.0, 12.492], [-6.125, -7.089, 14.782], [-9.192, -7.086, 14.788], [-4.59, -4.429, 14.776], [-7.654, -4.434, 14.776], [-3.063, -1.768, 14.785], [-6.123, -1.771, 14.779], [-1.534, 0.879, 14.791], [-4.597, 0.884, 14.79], [-7.654, -6.206, 15.854], [-6.127, -8.857, 15.865], [-6.12, -3.546, 15.847], [-4.588, -6.204, 15.847], [-4.595, -0.886, 15.862], [-3.059, -3.542, 15.853], [-3.066, 1.763, 15.871], [-1.534, -0.887, 15.869], [-4.586, -7.976, 17.144], [-7.658, -7.974, 17.157], [-3.052, -5.317, 17.134], [-6.113, -5.32, 17.133], [-1.535, -2.657, 17.151], [-4.593, -2.661, 17.143], [-0.004, -0.006, 17.167], [-3.072, -0.002, 17.162], [-6.103, -7.095, 18.432], [-9.186, -7.09, 18.456], [-4.583, -4.435, 18.418], [-7.635, -4.437, 18.413], [-3.08, -1.776, 18.442], [-6.129, -1.781, 18.43], [-1.542, 0.884, 18.464], [-4.611, 0.884, 18.46], [-7.622, -6.199, 19.49], [-6.114, -8.847, 19.531], [-6.111, -3.559, 19.504], [-4.556, -6.202, 19.485], [-4.623, -0.897, 19.524], [-3.067, -3.554, 19.509], [-3.08, 1.766, 19.553], [-1.569, -0.895, 19.53], [-4.226, -7.861, 21.772], [-7.623, -7.795, 21.776], [-2.927, -5.314, 21.79], [-5.877, -5.35, 21.779], [-1.65, -2.633, 21.817], [-4.576, -2.682, 21.8], [-0.402, 0.139, 21.843], [-3.339, 0.08, 21.848], [-11.751, -3.73, 24.126], [-8.99, -3.727, 24.11], [-10.784, -1.101, 24.084], [-12.514, -6.485, 24.164], [-9.858, -6.446, 24.072], [-13.231, -9.168, 24.154], [-15.162, -6.517, 24.189], [-14.108, -11.756, 24.12], [-15.941, -9.149, 24.135], [-12.607, -2.455, 26.532], [-9.878, -2.469, 26.533], [-7.131, -2.494, 26.543], [-13.424, -5.112, 26.543], [-10.719, -5.112, 26.529], [-14.243, -7.806, 26.569], [-11.529, -7.784, 26.561], [-15.114, -10.465, 26.557], [-12.38, -10.466, 26.563], [-11.635, -3.814, 28.915], [-8.912, -3.814, 28.915], [-10.784, -1.161, 28.915], [-12.486, -6.468, 28.915], [-9.763, -6.468, 28.915], [-13.337, -9.121, 28.915], [-15.21, -6.468, 28.915], [-14.188, -11.775, 28.915], [-16.061, -9.121, 28.915], [-12.571, -2.488, 31.245], [-9.848, -2.488, 31.245], [-7.124, -2.488, 31.245], [-13.422, -5.141, 31.245], [-10.699, -5.141, 31.245], [-14.274, -7.795, 31.245], [-11.55, -7.795, 31.245], [-15.125, -10.448, 31.245], [-12.401, -10.448, 31.245]]}, "run_times": ["search of a film's placings with PET-MAD (132 atoms): 76 s on 16 vCPUs (AMD EPYC).", "r²SCAN+rVV10 relaxation of a slab, 5 runs (36 to 132 atoms): 79 to 521 s each on 16 vCPUs (AMD EPYC, Intel Xeon)."]}